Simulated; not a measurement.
{"fragment": "Ni(CH3N(CH3)CH2C(CH3)O)(dmap)", "formula": "NiC10H23N2O2", "abbreviations": {"dmap": "1-dimethylamino-2-propoxide, C5H12NO"}, "face": "Ni₂Al₃(10-11)", "about": "Part of a network of reactions for the thermal atomic layer deposition of Ni2Al3 on itself. The slab was cut from the crystal at rev-vdW-DF2's lattice (a = 4.023, c = 4.895 Å), and is 8.5 Å thick, with its lowest 56% of atoms held and Al outermost. In rev-vdW-DF2 it had the lowest surface energy of 27 endings of 9 low-index faces that aren't polar, each in its smallest cell, at chemical potentials midway between those of the film's equilibria with its two neighbouring solids. In rev-vdW-DF2's tests of this slab with Cl, CO and an adatom, a finer k-mesh than the energies' moved an energy of adsorption by up to 0.01 eV (0.9%), a wider cell (where the site was the same) by 0.01 eV (0.9%), and more held layers by 0.04 eV (2.9%), where the percentages are of those energies' mean size.", "method": "Plane-wave PAW DFT. rev-vdW-DF2 made the structures and vibrations, from starts that learned potentials proposed, and r²SCAN+rVV10, optB88-vdW and RPBE are single points on those structures. optB88-vdW is close kin to rev-vdW-DF2, so their agreement shows little, and RPBE has no dispersion, so it binds large fragments too weakly. A star marks what is adsorbed. Each fragment is alone in its cell on a clean face, where a film that grows is crowded and rough. Energies are electronic, with no zero-point energy unless they say so. The slab is Al96Ni48, with its lowest 80 atoms held, in a cell of 1.93 nm² by 27.5 Å, with a dipole correction. Its k-mesh is 2×2 shifted for structures and 3×3 for energies, which are extrapolated from a Gaussian smearing of 0.2 eV. Each energy had a search for lower electronic states. rev-vdW-DF2's also tested for a magnet, and the other methods have spin only where it found one. Free molecules and solids were relaxed in rev-vdW-DF2 too, in cells and meshes of their own, and each method has one cutoff for them and the slab. Atoms count as bonded within 1.22 times the sum of their covalent radii plus 0.1 Å, and hollows of different stacking aren't told apart. Wavenumbers are with the slab held still, so by the reduced mass the stretch of a bond to one of its atoms is too low, by up to about half where that atom is much the lighter.", "search": "The learned potential PET-MAD relaxed 112 starts, which were made by docking it at random sites. It then tried 96 changes to the lowest. Another learned potential relaxed 144 more starts. DFT relaxed 4 of the proposed structures. Its state came from none of those searches' starts, but from a second search or a saddle's descent.", "known_errors": ["Against 9 binding energies of H, O and small molecules on Ru, Rh and Ir, derived from measurements, the mean absolute error was 0.33 eV (29% of the mean size) in rev-vdW-DF2, 0.49 (43%) in r²SCAN+rVV10, 0.33 (29%) in optB88-vdW and 0.29 (25%) in RPBE. In rev-vdW-DF2, all of them were too strong. RPBE's error is mostly that of NH₃ and two alkanes, which it binds too weakly or not at all. In rev-vdW-DF2, 7 differences between them of over 0.2 eV (0.61 on average) were 25% off, and 100% had the right sign. So rev-vdW-DF2 missed our pass mark (0.2 eV and 25%, with differences under 50% off and 85% right in sign). Trends between faces are barely tested. No measured case had a halogen, a precursor or a large ligand, or was on Mo or a compound.", "In all 26 whole reactions that were checked against tabulated enthalpies (of metal halides, carbonyls and RuO₄), all four methods put the way from the gaseous precursor to the film too far uphill, by a mean 1.6 to 1.9 eV a molecule (47% to 57% of the mean size). Their spread doesn't show this error, and how it's shared among the steps is unknown.", "A random 75 early fragments were searched again, about three times as hard and from another seed. In rev-vdW-DF2 that found a state over 0.1 eV lower (3% of a mean formation energy) in 6 of them, by at most 0.8 eV. The larger ones among them had had about 50 to 65 starts on PET-MAD, where later ones have 112."], "first_starts_that_became_something_else_on_PET-MAD": {"Ni(dmap)* + CH3N(CH3)CH2C(CH3)O*": 26, "Ni(CH3N(CH3)CH2C(CH3)O)* + dmap*": 9}, "formation_energy_eV": {"reaction": "Ni(solid) + 10 CH4(g) + 2 H2O(g) + 2 NH3(g) → Ni(CH3N(CH3)CH2C(CH3)O)(dmap)* + 13.5 H2(g)", "rev-vdW-DF2": 5.07, "r²SCAN+rVV10": 6.06, "optB88-vdW": 4.59, "RPBE": 10.02, "range": "5.43 eV, 84% of their mean size (1.47 eV without RPBE)", "signs": "agree"}, "in_rev-vdW-DF2": {"bonded": "Ni to 4 Al; O to 1 Al; N to 1 Al; C to 1 Al; O to 2 Al", "bonds_to_the_slab_Å": {"Ni1–Al(s)": [2.33, 2.36, 2.43, 2.48], "O8–Al(s)": [1.83], "N12–Al(s)": [2.27], "C25–Al(s)": [2.09], "O26–Al(s)": [1.91, 1.91]}, "own_bonds_Å": {"C2–C6": 1.52, "C6–O8": 1.42, "C6–C9": 1.54, "C9–N12": 1.5, "N12–C13": 1.49, "N12–C17": 1.48, "C21–C25": 1.52, "C25–O26": 1.49, "C25–C27": 1.55, "Ni1–N30": 2.12, "C27–N30": 1.5, "N30–C31": 1.48, "N30–C35": 1.48}, "bader_charge_e": -3.95, "bader_charges_e": {"Ni1": -1.31, "C2": 0.03, "C6": 0.53, "O8": -1.29, "C9": 0.26, "N12": -1.07, "C13": 0.27, "C17": 0.28, "C21": 0.02, "C25": -0.17, "O26": -1.43, "C27": 0.28, "N30": -0.92, "C31": 0.3, "C35": 0.29}, "work_function_eV": {"clean": 3.88, "with_it": 2.93}, "largest_move_of_a_slab_atom_Å": 0.38, "poses_and_their_eV_above_it_on_the_structures_mesh": [["Ni to 4 Al; O to 1 Al; N to 1 Al; C to 1 Al; O to 2 Al", 0.0], ["Ni to 4 Al; O to 1 Al; N to 1 Al; C to 1 Al; O to 2 Al", 0.11], ["Ni to 4 Al and 1 Ni; O to 1 Al; N to 1 Al; C to 1 Al; O to 2 Al", 0.31], ["Ni to 4 Al; O to 1 Al; C to 1 Al; O to 2 Al", 0.51]], "structure_Å": "Ni1 0.00 0.00 1.49; C2 -2.49 2.75 3.83; H3 -2.16 2.05 4.61; H4 -2.53 3.76 4.27; H5 -3.51 2.47 3.51; C6 -1.55 2.71 2.64; H7 -1.92 3.49 1.91; O8 -1.63 1.44 2.01; C9 -0.10 3.08 3.00; H10 0.02 3.11 4.10; H11 0.57 2.29 2.61; N12 0.41 4.38 2.46; C13 1.77 4.57 3.03; H14 2.42 3.75 2.70; H15 1.71 4.60 4.13; H16 2.19 5.52 2.66; C17 -0.43 5.50 2.95; H18 -0.46 5.49 4.06; H19 -1.45 5.43 2.55; H20 0.01 6.45 2.62; C21 -2.37 -4.20 2.76; H22 -3.20 -4.67 2.20; H23 -1.84 -5.02 3.26; H24 -2.83 -3.55 3.52; C25 -1.42 -3.44 1.85; O26 -2.18 -2.36 1.14; C27 -0.26 -2.82 2.67; H28 0.70 -2.90 2.13; H29 -0.15 -3.43 3.59; N30 -0.34 -1.38 3.07; C31 -1.56 -1.10 3.84; H32 -1.64 -1.78 4.71; H33 -2.44 -1.21 3.19; H34 -1.53 -0.06 4.20; C35 0.83 -1.10 3.94; H36 0.84 -0.04 4.22; H37 1.76 -1.34 3.40; H38 0.79 -1.71 4.87; Al(s) -1.07 -1.39 -0.08; Al(s) 1.00 1.61 -0.04; Al(s) -1.72 1.24 0.19; Al(s) 1.56 -0.99 0.08; Al(s) 0.62 4.36 0.19; Al(s) -0.70 -4.35 0.11; Al(s) -3.68 -2.25 -0.02"}, "notes_on_the_results": {"doubts": ["It is 0.31 eV higher in rev-vdW-DF2 in the lowest pose found with no bond past the usual limit."]}, "run_times": ["a search for a fragment's poses with the learned potential PET-MAD (182 atoms): 1,805 s on 16 vCPUs (AMD EPYC).", "relaxations with a learned potential, and not DFT (182 atoms): 38 s on one shared H100.", "rev-vdW-DF2 relaxation of a slab, 5 runs (144 to 182 atoms): 128 to 1,305 s each on 16 vCPUs (AMD EPYC, Intel Xeon).", "rev-vdW-DF2 single point on a slab, with a search for lower electronic states, 2 runs (144 atoms): 99 to 707 s each on 16 vCPUs (AMD EPYC, Intel Xeon).", "r²SCAN+rVV10 single point on a slab, with a search for lower electronic states, 2 runs (144 to 182 atoms): 380 to 521 s each on 16 vCPUs (Intel Xeon).", "optB88-vdW single point on a slab, with a search for lower electronic states, 2 runs (144 to 182 atoms): 102 to 448 s each on 16 vCPUs (AMD EPYC, Intel Xeon).", "RPBE single point on a slab, with a search for lower electronic states, 2 runs (144 to 182 atoms): 76 to 270 s each on 16 vCPUs (AMD EPYC, Intel Xeon).", "a run of the DFT code that needed more memory (182 atoms): 278 s on 16 vCPUs (AMD EPYC).", "rev-vdW-DF2 single point on a slab, with a search for lower electronic states (182 atoms): 260 s on 32 vCPUs (AMD EPYC).", "rev-vdW-DF2 force constants of an adsorbate by finite differences in the DFT code, 7 runs (182 atoms): 1,001 to 3,595 s each on 16 vCPUs (AMD EPYC, Intel Xeon)."]}